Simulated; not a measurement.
{"material": "amorphous Al₀.₉Y₀.₁O₀.₉₁N₀.₃₉ on 4H-SiC", "family": "amorphous insulators on GaN and silicon carbide", "design": {"channel": "4H-SiC", "host": "Al", "guest": "Y", "share": 0.1, "nitrogen": 0.3}, "what": "one periodic stack of amorphous Al₀.₉Y₀.₁O₀.₉₁N₀.₃₉ and 4H-SiC(0001), with two interfaces", "formula": "Al46Y5C120H24N23O54Si120", "method": "Quenched from the melt with the learned potential PET-MAD, and partly relaxed in r²SCAN with the channel's inner planes held. The barriers use this stack's line-up, HSE06 edges for the channel, and dielectric-dependent PBE0 edges for the vibrating glass. The channel is two mirrored halves, whose backs are capped with hydrogen and face each other across a gap.", "check_against_measurements": {"summary": "Barriers for holes were compared with 18 photoemission values from three groups, mostly of simple oxides on GaN. A change of insulator within one group's values was 0.63 eV off, against 1.03 eV for predicting no change, but among the metal oxides alone it was hardly better than predicting no change. Barriers for electrons failed the same check (1.6 eV off, no better than no change), and oxynitrides, the interface's own dipole and the other properties are unchecked.", "properties": {"barrier for holes": {"bar": "missed, with an error in a change of 0.63 eV, where 0.5 was allowed and predicting no change gives 1.03", "least_change_taken_as_resolved": "0.65 eV"}}, "failed": {"barrier for electrons": "an error in a change of 1.63 eV, against a bar of 0.50 and 1.60 for predicting no change"}}, "known_limit": "Against 12 measured cases on GaN and SiC, ten of this method's conduction edges were within about 0.8 eV, as often high as low. MgO's was about 3 eV too low, and that of an oxide of Al and Ti 1.5 eV too high. So a change in the barrier for electrons between insulators was no better than predicting none.", "caveats": ["By our own rule, a cell is partly crystallised if its cations' strongest Bragg peak is over half a perfect crystal's. Glassy ones have 0.15 to 0.4 of it, and some lie between.", "The hybrid's gaps of these glasses can miss those of real films by about 2 eV either way. Silica's is 9.9 eV against a measured 8.9 (Afanas'ev and Stesmans, 2000), and MgO's barriers on GaN are 2.3 eV for holes and 0.1 for electrons, against a measured 1.2 and 2.8 (Supardan and colleagues, 2019)."], "against_photoemission": "This very pair wasn't compared. In the check's Al₂O₃ on 4H-SiC, the insulator's conduction edge over the channel's valence edge is 0.82 eV below one group's measured value, and the barrier for holes is 0.71 eV above one group's measured value. Nitrogen moves the valence edge, and this design may miss by another amount.", "quench_ps": 13.8, "partly_crystallised": false, "strongest_bragg_peak_of_the_cations": 0.208, "barriers_ev": {"electrons": 0.503, "holes": 1.613}, "r2scan_gap_at_one_k_point_ev": 2.263, "largest_force_left_ev_angstrom": 0.1, "structure_from_learned_potential": {"lattice_angstrom": [[9.228, 5.328, 0.0], [-9.228, 5.328, 0.0], [0.0, 0.0, 44.635]], "sites_fractional": [["Si", 0.9961, 0.4983, 0.6143], ["Si", 0.1633, 0.8318, 0.6155], ["Si", 0.0074, 0.0043, 0.6165], ["Si", 0.1642, 0.3376, 0.6136], ["Si", 0.3306, 0.6668, 0.6125], ["Si", 0.3372, 0.1688, 0.6123], ["Si", 0.4995, 0.5021, 0.614], ["Si", 0.669, 0.8322, 0.616], ["Si", 0.4992, 0.002, 0.6141], ["Si", 0.667, 0.3359, 0.6157], ["Si", 0.8325, 0.6612, 0.6122], ["Si", 0.837, 0.1681, 0.6176], ["C", 0.1652, 0.6671, 0.5996], ["C", 0.3327, 0.9994, 0.5997], ["C", 0.1687, 0.1696, 0.6003], ["C", 0.333, 0.5017, 0.5996], ["C", 0.502, 0.835, 0.6014], ["C", 0.501, 0.3359, 0.5996], ["C", 0.6672, 0.6679, 0.5998], ["C", 0.8361, 0.0009, 0.6028], ["C", 0.6686, 0.1666, 0.6019], ["C", 0.8314, 0.4978, 0.5986], ["C", 0.9991, 0.8346, 0.601], ["C", 0.9972, 0.3315, 0.5998], ["Si", 0.166, 0.6666, 0.5577], ["Si", 0.3333, 0.9997, 0.5575], ["Si", 0.1666, 0.167, 0.5577], ["Si", 0.3329, 0.5, 0.5574], ["Si", 0.5007, 0.834, 0.5579], ["Si", 0.5006, 0.3341, 0.5576], ["Si", 0.6667, 0.667, 0.5576], ["Si", 0.8341, 0.0004, 0.5588], ["Si", 0.6677, 0.167, 0.5585], ["Si", 0.8327, 0.4991, 0.5573], ["Si", 0.0, 0.8339, 0.5581], ["Si", 0.9987, 0.3324, 0.5579], ["C", 0.1667, 0.5, 0.5436], ["C", 0.3333, 0.8333, 0.5436], ["C", 0.1667, 1.0, 0.5436], ["C", 0.3333, 0.3333, 0.5436], ["C", 0.5, 0.6667, 0.5436], ["C", 0.5, 0.1667, 0.5436], ["C", 0.6667, 0.5, 0.5436], ["C", 0.8333, 0.8333, 0.5436], ["C", 0.6667, 1.0, 0.5436], ["C", 0.8333, 0.3333, 0.5436], ["C", 0.0, 0.6667, 0.5436], ["C", 0.0, 0.1667, 0.5436], ["Si", 0.1667, 0.5, 0.5011], ["Si", 0.3333, 0.8333, 0.5011], ["Si", 0.1667, 1.0, 0.5011], ["Si", 0.3333, 0.3333, 0.5011], ["Si", 0.5, 0.6667, 0.5011], ["Si", 0.5, 0.1667, 0.5011], ["Si", 0.6667, 0.5, 0.5011], ["Si", 0.8333, 0.8333, 0.5011], ["Si", 0.6667, 1.0, 0.5011], ["Si", 0.8333, 0.3333, 0.5011], ["Si", 0.0, 0.6667, 0.5011], ["Si", 0.0, 0.1667, 0.5011], ["C", 0.1667, 0.6667, 0.487], ["C", 0.3333, 0.0, 0.487], ["C", 0.1667, 0.1667, 0.487], ["C", 0.3333, 0.5, 0.487], ["C", 0.5, 0.8333, 0.487], ["C", 0.5, 0.3333, 0.487], ["C", 0.6667, 0.6667, 0.487], ["C", 0.8333, 0.0, 0.487], ["C", 0.6667, 0.1667, 0.487], ["C", 0.8333, 0.5, 0.487], ["C", 0.0, 0.8333, 0.487], ["C", 0.0, 0.3333, 0.487], ["Si", 0.1667, 0.6667, 0.4447], ["Si", 0.3333, 0.0, 0.4447], ["Si", 0.1667, 0.1667, 0.4447], ["Si", 0.3333, 0.5, 0.4447], ["Si", 0.5, 0.8333, 0.4447], ["Si", 0.5, 0.3333, 0.4447], ["Si", 0.6667, 0.6667, 0.4447], ["Si", 0.8333, 0.0, 0.4447], ["Si", 0.6667, 0.1667, 0.4447], ["Si", 0.8333, 0.5, 0.4447], ["Si", 0.0, 0.8333, 0.4447], ["Si", 0.0, 0.3333, 0.4447], ["C", 1.0, 0.5, 0.4308], ["C", 0.1667, 0.8333, 0.4308], ["C", 0.0, 0.0, 0.4308], ["C", 0.1667, 0.3333, 0.4308], ["C", 0.3333, 0.6667, 0.4308], ["C", 0.3333, 0.1667, 0.4308], ["C", 0.5, 0.5, 0.4308], ["C", 0.6667, 0.8333, 0.4308], ["C", 0.5, 1.0, 0.4308], ["C", 0.6667, 0.3333, 0.4308], ["C", 0.8333, 0.6667, 0.4308], ["C", 0.8333, 0.1667, 0.4308], ["Si", 1.0, 0.5, 0.3883], ["Si", 0.1667, 0.8333, 0.3883], ["Si", 0.0, 0.0, 0.3883], ["Si", 0.1667, 0.3333, 0.3883], ["Si", 0.3333, 0.6667, 0.3883], ["Si", 0.3333, 0.1667, 0.3883], ["Si", 0.5, 0.5, 0.3883], ["Si", 0.6667, 0.8333, 0.3883], ["Si", 0.5, 1.0, 0.3883], ["Si", 0.6667, 0.3333, 0.3883], ["Si", 0.8333, 0.6667, 0.3883], ["Si", 0.8333, 0.1667, 0.3883], ["C", 0.1667, 0.6667, 0.3742], ["C", 0.3333, 0.0, 0.3742], ["C", 0.1667, 0.1667, 0.3742], ["C", 0.3333, 0.5, 0.3742], ["C", 0.5, 0.8333, 0.3742], ["C", 0.5, 0.3333, 0.3742], ["C", 0.6667, 0.6667, 0.3742], ["C", 0.8333, 0.0, 0.3742], ["C", 0.6667, 0.1667, 0.3742], ["C", 0.8333, 0.5, 0.3742], ["C", 0.0, 0.8333, 0.3742], ["C", 0.0, 0.3333, 0.3742], ["H", 0.1667, 0.6667, 0.3502], ["H", 0.3333, 0.0, 0.3502], ["H", 0.1667, 0.1667, 0.3502], ["H", 0.3333, 0.5, 0.3502], ["H", 0.5, 0.8333, 0.3502], ["H", 0.5, 0.3333, 0.3502], ["H", 0.6667, 0.6667, 0.3502], ["H", 0.8333, 0.0, 0.3502], ["H", 0.6667, 0.1667, 0.3502], ["H", 0.8333, 0.5, 0.3502], ["H", 0.0, 0.8333, 0.3502], ["H", 0.0, 0.3333, 0.3502], ["Si", 0.0017, 0.5016, 0.9999], ["Si", 0.1678, 0.8405, 0.9974], ["Si", 0.0043, 0.0054, 0.9993], ["Si", 0.1671, 0.3354, 0.9991], ["Si", 0.3402, 0.6757, 0.998], ["Si", 0.3348, 0.1736, 0.9982], ["Si", 0.5029, 0.511, 0.0017], ["Si", 0.6706, 0.8367, 0.003], ["Si", 0.5003, 0.0036, 0.9999], ["Si", 0.6719, 0.3474, 0.0001], ["Si", 0.8394, 0.6773, 0.0018], ["Si", 0.8346, 0.17, 0.999], ["C", 0.1708, 0.6729, 0.0117], ["C", 0.3346, 0.0049, 0.0126], ["C", 0.1686, 0.1703, 0.0139], ["C", 0.3335, 0.5061, 0.0132], ["C", 0.5029, 0.8388, 0.0148], ["C", 0.5022, 0.3406, 0.0135], ["C", 0.6707, 0.6715, 0.0156], ["C", 0.8376, 0.0051, 0.0141], ["C", 0.668, 0.1744, 0.0125], ["C", 0.8377, 0.508, 0.0148], ["C", 0.0049, 0.841, 0.0142], ["C", 0.0007, 0.3352, 0.0136], ["Si", 0.1679, 0.6682, 0.0554], ["Si", 0.3331, 0.0007, 0.0557], ["Si", 0.1668, 0.1669, 0.0561], ["Si", 0.3328, 0.501, 0.0561], ["Si", 0.4998, 0.834, 0.0567], ["Si", 0.5, 0.3341, 0.0563], ["Si", 0.6673, 0.6672, 0.0574], ["Si", 0.8348, 0.0014, 0.0565], ["Si", 0.6669, 0.1682, 0.0559], ["Si", 0.834, 0.5011, 0.0568], ["Si", 0.0015, 0.835, 0.0565], ["Si", 1.0, 0.3332, 0.0561], ["C", 0.1667, 0.5, 0.0704], ["C", 0.3333, 0.8333, 0.0704], ["C", 0.1667, 1.0, 0.0704], ["C", 0.3333, 0.3333, 0.0704], ["C", 0.5, 0.6667, 0.0704], ["C", 0.5, 0.1667, 0.0704], ["C", 0.6667, 0.5, 0.0704], ["C", 0.8333, 0.8333, 0.0704], ["C", 0.6667, 1.0, 0.0704], ["C", 0.8333, 0.3333, 0.0704], ["C", 0.0, 0.6667, 0.0704], ["C", 0.0, 0.1667, 0.0704], ["Si", 0.1667, 0.5, 0.1128], ["Si", 0.3333, 0.8333, 0.1128], ["Si", 0.1667, 1.0, 0.1128], ["Si", 0.3333, 0.3333, 0.1128], ["Si", 0.5, 0.6667, 0.1128], ["Si", 0.5, 0.1667, 0.1128], ["Si", 0.6667, 0.5, 0.1128], ["Si", 0.8333, 0.8333, 0.1128], ["Si", 0.6667, 1.0, 0.1128], ["Si", 0.8333, 0.3333, 0.1128], ["Si", 0.0, 0.6667, 0.1128], ["Si", 0.0, 0.1667, 0.1128], ["C", 0.1667, 0.6667, 0.1269], ["C", 0.3333, 0.0, 0.1269], ["C", 0.1667, 0.1667, 0.1269], ["C", 0.3333, 0.5, 0.1269], ["C", 0.5, 0.8333, 0.1269], ["C", 0.5, 0.3333, 0.1269], ["C", 0.6667, 0.6667, 0.1269], ["C", 0.8333, 0.0, 0.1269], ["C", 0.6667, 0.1667, 0.1269], ["C", 0.8333, 0.5, 0.1269], ["C", 0.0, 0.8333, 0.1269], ["C", 0.0, 0.3333, 0.1269], ["Si", 0.1667, 0.6667, 0.1692], ["Si", 0.3333, 0.0, 0.1692], ["Si", 0.1667, 0.1667, 0.1692], ["Si", 0.3333, 0.5, 0.1692], ["Si", 0.5, 0.8333, 0.1692], ["Si", 0.5, 0.3333, 0.1692], ["Si", 0.6667, 0.6667, 0.1692], ["Si", 0.8333, 0.0, 0.1692], ["Si", 0.6667, 0.1667, 0.1692], ["Si", 0.8333, 0.5, 0.1692], ["Si", 0.0, 0.8333, 0.1692], ["Si", 0.0, 0.3333, 0.1692], ["C", 1.0, 0.5, 0.1832], ["C", 0.1667, 0.8333, 0.1832], ["C", 0.0, 0.0, 0.1832], ["C", 0.1667, 0.3333, 0.1832], ["C", 0.3333, 0.6667, 0.1832], ["C", 0.3333, 0.1667, 0.1832], ["C", 0.5, 0.5, 0.1832], ["C", 0.6667, 0.8333, 0.1832], ["C", 0.5, 1.0, 0.1832], ["C", 0.6667, 0.3333, 0.1832], ["C", 0.8333, 0.6667, 0.1832], ["C", 0.8333, 0.1667, 0.1832], ["Si", 1.0, 0.5, 0.2256], ["Si", 0.1667, 0.8333, 0.2256], ["Si", 0.0, 0.0, 0.2256], ["Si", 0.1667, 0.3333, 0.2256], ["Si", 0.3333, 0.6667, 0.2256], ["Si", 0.3333, 0.1667, 0.2256], ["Si", 0.5, 0.5, 0.2256], ["Si", 0.6667, 0.8333, 0.2256], ["Si", 0.5, 1.0, 0.2256], ["Si", 0.6667, 0.3333, 0.2256], ["Si", 0.8333, 0.6667, 0.2256], ["Si", 0.8333, 0.1667, 0.2256], ["C", 0.1667, 0.6667, 0.2398], ["C", 0.3333, 0.0, 0.2398], ["C", 0.1667, 0.1667, 0.2398], ["C", 0.3333, 0.5, 0.2398], ["C", 0.5, 0.8333, 0.2398], ["C", 0.5, 0.3333, 0.2398], ["C", 0.6667, 0.6667, 0.2398], ["C", 0.8333, 0.0, 0.2398], ["C", 0.6667, 0.1667, 0.2398], ["C", 0.8333, 0.5, 0.2398], ["C", 0.0, 0.8333, 0.2398], ["C", 0.0, 0.3333, 0.2398], ["H", 0.1667, 0.6667, 0.2637], ["H", 0.3333, 0.0, 0.2637], ["H", 0.1667, 0.1667, 0.2637], ["H", 0.3333, 0.5, 0.2637], ["H", 0.5, 0.8333, 0.2637], ["H", 0.5, 0.3333, 0.2637], ["H", 0.6667, 0.6667, 0.2637], ["H", 0.8333, 0.0, 0.2637], ["H", 0.6667, 0.1667, 0.2637], ["H", 0.8333, 0.5, 0.2637], ["H", 0.0, 0.8333, 0.2637], ["H", 0.0, 0.3333, 0.2637], ["Al", 0.2733, 0.7367, 0.7746], ["O", 0.1262, 0.4761, 0.7004], ["Al", 0.86, 0.5351, 0.9481], ["N", 0.7661, 0.4719, 0.8166], ["Y", 0.7994, 0.9853, 0.698], ["N", 0.7239, 0.0919, 0.7433], ["Al", 0.7475, 0.6289, 0.8106], ["Al", 0.9073, 0.1202, 0.7587], ["N", 0.2439, 0.3931, 0.8041], ["O", 0.0056, 0.4632, 0.8221], ["O", 0.8143, 0.1436, 0.9627], ["N", 0.2736, 0.2714, 0.7031], ["O", 0.9965, 0.306, 0.7665], ["O", 0.0135, 0.0029, 0.9613], ["O", 0.453, 0.4267, 0.7482], ["Al", 0.8918, 0.7317, 0.8722], ["N", 0.4342, 0.247, 0.8017], ["O", 0.5149, 0.7369, 0.8559], ["Al", 0.5014, 0.1766, 0.6698], ["O", 0.7605, 0.5454, 0.875], ["O", 0.0048, 0.2421, 0.8474], ["Al", 0.0341, 0.8287, 0.6808], ["N", 0.9871, 0.0777, 0.7275], ["O", 0.3287, 0.6731, 0.6506], ["O", 0.5054, 0.9881, 0.9628], ["N", 0.5723, 0.8713, 0.9179], ["N", 0.3492, 0.9767, 0.8395], ["Al", 0.8261, 0.4796, 0.6723], ["Al", 0.19, 0.513, 0.825], ["Al", 0.1104, 0.213, 0.82], ["O", 0.2868, 0.1204, 0.755], ["Al", 0.5708, 0.7349, 0.774], ["O", 0.4129, 0.0144, 0.908], ["N", 0.6562, 0.3335, 0.6535], ["Al", 0.4832, 0.0577, 0.8709], ["Al", 0.6854, 0.2267, 0.7245], ["O", 0.0623, 0.2184, 0.9058], ["N", 0.1619, 0.3425, 0.6523], ["Al", 0.6798, 0.6603, 0.6676], ["O", 0.5737, 0.6022, 0.799], ["N", 0.3886, 0.943, 0.7667], ["Y", 0.7999, 0.0843, 0.8298], ["O", 0.8325, 0.3438, 0.7005], ["Al", 0.3056, 0.0336, 0.7878], ["Al", 0.3589, 0.1364, 0.9215], ["O", 0.8517, 0.1656, 0.6555], ["N", 0.956, 0.0613, 0.7977], ["O", 0.3696, 0.6944, 0.961], ["O", 0.6732, 0.8185, 0.6533], ["O", 0.8193, 0.6393, 0.6494], ["O", 0.9772, 0.4881, 0.9641], ["N", 0.6426, 0.7861, 0.7352], ["O", 0.8538, 0.6886, 0.9645], ["O", 0.9671, 0.6486, 0.7007], ["Al", 0.6686, 0.9875, 0.9489], ["O", 0.8573, 0.8131, 0.6908], ["O", 0.5151, 0.5318, 0.9644], ["O", 0.6677, 0.8308, 0.966], ["O", 0.5931, 0.9894, 0.8577], ["Al", 0.1672, 0.1037, 0.7246], ["N", 0.0413, 0.7039, 0.8593], ["O", 0.343, 0.1734, 0.6502], ["Al", 0.4183, 0.5629, 0.8729], ["Y", 0.7944, 0.6911, 0.7319], ["Al", 0.4595, 0.8393, 0.8316], ["Al", 0.3452, 0.9707, 0.7249], ["Al", 0.3895, 0.8527, 0.929], ["O", 0.5049, 0.5253, 0.6504], ["O", 0.4912, 0.5884, 0.9078], ["Al", 0.1998, 0.2006, 0.6662], ["Y", 0.2105, 0.4202, 0.749], ["Al", 0.4263, 0.4271, 0.8108], ["O", 0.3864, 0.6648, 0.7604], ["O", 0.4683, 0.4503, 0.8511], ["N", 0.4944, 0.147, 0.7105], ["N", 0.1655, 0.8327, 0.6533], ["O", 0.9712, 0.4466, 0.8836], ["N", 0.1058, 0.6095, 0.756], ["N", 0.4847, 0.3207, 0.9101], ["O", 0.6684, 0.3401, 0.7538], ["O", 0.8484, 0.7415, 0.7796], ["O", 0.173, 0.129, 0.8485], ["Al", 0.4561, 0.733, 0.7222], ["O", 0.2569, 0.7193, 0.907], ["Al", 0.5176, 0.6868, 0.9405], ["Al", 0.143, 0.1791, 0.9409], ["O", 0.5897, 0.884, 0.7989], ["Al", 0.0643, 0.3484, 0.8802], ["Al", 0.3521, 0.1555, 0.8414], ["O", 0.1603, 0.8511, 0.9607], ["Al", 0.9734, 0.3437, 0.6737], ["N", 0.9775, 0.4852, 0.6512], ["Al", 0.2699, 0.5114, 0.6734], ["Al", 0.1169, 0.6323, 0.7156], ["Al", 0.0234, 0.0519, 0.8857], ["Al", 0.3236, 0.8293, 0.6671], ["O", 0.6436, 0.5341, 0.6988], ["O", 0.131, 0.9006, 0.8026], ["N", 0.2775, 0.7111, 0.8163], ["N", 0.3418, 0.1989, 0.9603], ["Al", 0.9047, 0.5089, 0.8483], ["O", 0.232, 0.4905, 0.8645], ["O", 0.6794, 0.3908, 0.9625], ["Al", 0.1819, 0.8084, 0.8324], ["N", 0.546, 0.2394, 0.8568], ["Y", 0.9014, 0.4358, 0.7775], ["Al", 0.5914, 0.0278, 0.7738], ["Al", 0.454, 0.4334, 0.708], ["Al", 0.009, 0.8393, 0.9381], ["Al", 0.9598, 0.8931, 0.8028], ["O", 0.8291, 0.9861, 0.8718], ["O", 0.1727, 0.0671, 0.9129], ["Al", 0.6421, 0.8796, 0.8812], ["O", 0.4792, 0.999, 0.6523], ["N", 0.3267, 0.7952, 0.7076], ["Al", 0.0837, 0.6375, 0.8948], ["O", 0.1578, 0.3209, 0.9632], ["O", 0.8508, 0.7823, 0.8353], ["O", 0.4029, 0.5704, 0.7021], ["O", 0.9661, 0.6579, 0.92], ["O", 0.0428, 0.0265, 0.6538], ["Al", 0.6172, 0.2851, 0.818], ["Al", 0.5062, 0.3756, 0.9474], ["Al", 0.5782, 0.4037, 0.8766], ["O", 0.9374, 0.8638, 0.901], ["O", 0.6748, 0.1675, 0.8028], ["O", 0.1658, 0.9439, 0.7104], ["Al", 0.476, 0.2792, 0.7564]]}, "structure_after_r2scan": {"lattice_angstrom": [[9.228, 5.328, 0.0], [-9.228, 5.328, 0.0], [0.0, 0.0, 44.635]], "sites_fractional": [["Si", 0.9942, 0.4937, 0.6144], ["Si", 0.1615, 0.8279, 0.6154], ["Si", 0.0046, 0.0003, 0.6162], ["Si", 0.1628, 0.3332, 0.6133], ["Si", 0.3294, 0.6625, 0.6122], ["Si", 0.3354, 0.1649, 0.612], ["Si", 0.4981, 0.4985, 0.6135], ["Si", 0.6679, 0.8282, 0.6159], ["Si", 0.497, 0.9967, 0.6135], ["Si", 0.6643, 0.3309, 0.6156], ["Si", 0.8313, 0.6575, 0.6123], ["Si", 0.8348, 0.1634, 0.6171], ["C", 0.1639, 0.6635, 0.5998], ["C", 0.3309, 0.9959, 0.5996], ["C", 0.1671, 0.1658, 0.6002], ["C", 0.3316, 0.498, 0.5995], ["C", 0.5009, 0.8307, 0.6013], ["C", 0.4993, 0.3325, 0.5995], ["C", 0.6664, 0.6644, 0.5997], ["C", 0.8341, 0.997, 0.6025], ["C", 0.6667, 0.1627, 0.6017], ["C", 0.8303, 0.4945, 0.5988], ["C", 0.9973, 0.8311, 0.6011], ["C", 0.9961, 0.328, 0.5997], ["Si", 0.1656, 0.6659, 0.5577], ["Si", 0.3327, 0.999, 0.5575], ["Si", 0.1664, 0.1664, 0.5577], ["Si", 0.3326, 0.4993, 0.5573], ["Si", 0.5006, 0.8332, 0.5579], ["Si", 0.5004, 0.3336, 0.5575], ["Si", 0.6668, 0.6664, 0.5576], ["Si", 0.8337, 0.9996, 0.5587], ["Si", 0.6673, 0.1663, 0.5585], ["Si", 0.8324, 0.4984, 0.5573], ["Si", 0.9996, 0.8332, 0.5581], ["Si", 0.9986, 0.332, 0.5578], ["C", 0.1667, 0.5, 0.5436], ["C", 0.3333, 0.8333, 0.5436], ["C", 0.1667, 1.0, 0.5436], ["C", 0.3333, 0.3333, 0.5436], ["C", 0.5, 0.6667, 0.5436], ["C", 0.5, 0.1667, 0.5436], ["C", 0.6667, 0.5, 0.5436], ["C", 0.8333, 0.8333, 0.5436], ["C", 0.6667, 1.0, 0.5436], ["C", 0.8333, 0.3333, 0.5436], ["C", 0.0, 0.6667, 0.5436], ["C", 0.0, 0.1667, 0.5436], ["Si", 0.1667, 0.5, 0.5011], ["Si", 0.3333, 0.8333, 0.5011], ["Si", 0.1667, 1.0, 0.5011], ["Si", 0.3333, 0.3333, 0.5011], ["Si", 0.5, 0.6667, 0.5011], ["Si", 0.5, 0.1667, 0.5011], ["Si", 0.6667, 0.5, 0.5011], ["Si", 0.8333, 0.8333, 0.5011], ["Si", 0.6667, 1.0, 0.5011], ["Si", 0.8333, 0.3333, 0.5011], ["Si", 0.0, 0.6667, 0.5011], ["Si", 0.0, 0.1667, 0.5011], ["C", 0.1667, 0.6667, 0.487], ["C", 0.3333, 0.0, 0.487], ["C", 0.1667, 0.1667, 0.487], ["C", 0.3333, 0.5, 0.487], ["C", 0.5, 0.8333, 0.487], ["C", 0.5, 0.3333, 0.487], ["C", 0.6667, 0.6667, 0.487], ["C", 0.8333, 0.0, 0.487], ["C", 0.6667, 0.1667, 0.487], ["C", 0.8333, 0.5, 0.487], ["C", 0.0, 0.8333, 0.487], ["C", 0.0, 0.3333, 0.487], ["Si", 0.1667, 0.6667, 0.4447], ["Si", 0.3333, 0.0, 0.4447], ["Si", 0.1667, 0.1667, 0.4447], ["Si", 0.3333, 0.5, 0.4447], ["Si", 0.5, 0.8333, 0.4447], ["Si", 0.5, 0.3333, 0.4447], ["Si", 0.6667, 0.6667, 0.4447], ["Si", 0.8333, 0.0, 0.4447], ["Si", 0.6667, 0.1667, 0.4447], ["Si", 0.8333, 0.5, 0.4447], ["Si", 0.0, 0.8333, 0.4447], ["Si", 0.0, 0.3333, 0.4447], ["C", 1.0, 0.5, 0.4308], ["C", 0.1667, 0.8333, 0.4308], ["C", 0.0, 0.0, 0.4308], ["C", 0.1667, 0.3333, 0.4308], ["C", 0.3333, 0.6667, 0.4308], ["C", 0.3333, 0.1667, 0.4308], ["C", 0.5, 0.5, 0.4308], ["C", 0.6667, 0.8333, 0.4308], ["C", 0.5, 1.0, 0.4308], ["C", 0.6667, 0.3333, 0.4308], ["C", 0.8333, 0.6667, 0.4308], ["C", 0.8333, 0.1667, 0.4308], ["Si", 1.0, 0.5, 0.3883], ["Si", 0.1667, 0.8333, 0.3883], ["Si", 0.0, 0.0, 0.3883], ["Si", 0.1667, 0.3333, 0.3883], ["Si", 0.3333, 0.6667, 0.3883], ["Si", 0.3333, 0.1667, 0.3883], ["Si", 0.5, 0.5, 0.3883], ["Si", 0.6667, 0.8333, 0.3883], ["Si", 0.5, 1.0, 0.3883], ["Si", 0.6667, 0.3333, 0.3883], ["Si", 0.8333, 0.6667, 0.3883], ["Si", 0.8333, 0.1667, 0.3883], ["C", 0.1667, 0.6667, 0.3742], ["C", 0.3333, 0.0, 0.3742], ["C", 0.1667, 0.1667, 0.3742], ["C", 0.3333, 0.5, 0.3742], ["C", 0.5, 0.8333, 0.3742], ["C", 0.5, 0.3333, 0.3742], ["C", 0.6667, 0.6667, 0.3742], ["C", 0.8333, 0.0, 0.3742], ["C", 0.6667, 0.1667, 0.3742], ["C", 0.8333, 0.5, 0.3742], ["C", 0.0, 0.8333, 0.3742], ["C", 0.0, 0.3333, 0.3742], ["H", 0.1667, 0.6667, 0.3502], ["H", 0.3333, 0.0, 0.3502], ["H", 0.1667, 0.1667, 0.3502], ["H", 0.3333, 0.5, 0.3502], ["H", 0.5, 0.8333, 0.3502], ["H", 0.5, 0.3333, 0.3502], ["H", 0.6667, 0.6667, 0.3502], ["H", 0.8333, 0.0, 0.3502], ["H", 0.6667, 0.1667, 0.3502], ["H", 0.8333, 0.5, 0.3502], ["H", 0.0, 0.8333, 0.3502], ["H", 0.0, 0.3333, 0.3502], ["Si", 0.9995, 0.498, 0.9997], ["Si", 0.1664, 0.8365, 0.9976], ["Si", 0.0014, 0.0011, 0.9997], ["Si", 0.1646, 0.3315, 0.9989], ["Si", 0.3381, 0.6715, 0.9982], ["Si", 0.332, 0.1694, 0.9986], ["Si", 0.501, 0.507, 0.0016], ["Si", 0.6686, 0.8334, 0.0029], ["Si", 0.4986, 0.9999, 0.9999], ["Si", 0.6699, 0.3436, 0.9999], ["Si", 0.8378, 0.6743, 0.0015], ["Si", 0.8322, 0.1661, 0.9986], ["C", 0.1688, 0.6691, 0.0117], ["C", 0.3331, 0.0017, 0.0127], ["C", 0.1665, 0.1672, 0.0141], ["C", 0.3318, 0.5023, 0.0131], ["C", 0.5013, 0.8356, 0.0149], ["C", 0.5005, 0.3373, 0.0135], ["C", 0.6689, 0.6683, 0.0154], ["C", 0.8355, 0.002, 0.0141], ["C", 0.6664, 0.1716, 0.0123], ["C", 0.8358, 0.505, 0.0146], ["C", 0.0033, 0.8376, 0.0143], ["C", 0.999, 0.3321, 0.0134], ["Si", 0.1675, 0.6673, 0.0553], ["Si", 0.3328, 0.9999, 0.0557], ["Si", 0.1663, 0.1663, 0.0561], ["Si", 0.3323, 0.5003, 0.056], ["Si", 0.4995, 0.8334, 0.0567], ["Si", 0.4999, 0.3336, 0.0562], ["Si", 0.6672, 0.6666, 0.0572], ["Si", 0.8344, 0.0009, 0.0564], ["Si", 0.6666, 0.1678, 0.0558], ["Si", 0.8336, 0.5007, 0.0566], ["Si", 0.0011, 0.8344, 0.0565], ["Si", 0.9996, 0.3325, 0.0559], ["C", 0.1667, 0.5, 0.0704], ["C", 0.3333, 0.8333, 0.0704], ["C", 0.1667, 1.0, 0.0704], ["C", 0.3333, 0.3333, 0.0704], ["C", 0.5, 0.6667, 0.0704], ["C", 0.5, 0.1667, 0.0704], ["C", 0.6667, 0.5, 0.0704], ["C", 0.8333, 0.8333, 0.0704], ["C", 0.6667, 1.0, 0.0704], ["C", 0.8333, 0.3333, 0.0704], ["C", 0.0, 0.6667, 0.0704], ["C", 0.0, 0.1667, 0.0704], ["Si", 0.1667, 0.5, 0.1128], ["Si", 0.3333, 0.8333, 0.1128], ["Si", 0.1667, 1.0, 0.1128], ["Si", 0.3333, 0.3333, 0.1128], ["Si", 0.5, 0.6667, 0.1128], ["Si", 0.5, 0.1667, 0.1128], ["Si", 0.6667, 0.5, 0.1128], ["Si", 0.8333, 0.8333, 0.1128], ["Si", 0.6667, 1.0, 0.1128], ["Si", 0.8333, 0.3333, 0.1128], ["Si", 0.0, 0.6667, 0.1128], ["Si", 0.0, 0.1667, 0.1128], ["C", 0.1667, 0.6667, 0.1269], ["C", 0.3333, 0.0, 0.1269], ["C", 0.1667, 0.1667, 0.1269], ["C", 0.3333, 0.5, 0.1269], ["C", 0.5, 0.8333, 0.1269], ["C", 0.5, 0.3333, 0.1269], ["C", 0.6667, 0.6667, 0.1269], ["C", 0.8333, 0.0, 0.1269], ["C", 0.6667, 0.1667, 0.1269], ["C", 0.8333, 0.5, 0.1269], ["C", 0.0, 0.8333, 0.1269], ["C", 0.0, 0.3333, 0.1269], ["Si", 0.1667, 0.6667, 0.1692], ["Si", 0.3333, 0.0, 0.1692], ["Si", 0.1667, 0.1667, 0.1692], ["Si", 0.3333, 0.5, 0.1692], ["Si", 0.5, 0.8333, 0.1692], ["Si", 0.5, 0.3333, 0.1692], ["Si", 0.6667, 0.6667, 0.1692], ["Si", 0.8333, 0.0, 0.1692], ["Si", 0.6667, 0.1667, 0.1692], ["Si", 0.8333, 0.5, 0.1692], ["Si", 0.0, 0.8333, 0.1692], ["Si", 0.0, 0.3333, 0.1692], ["C", 1.0, 0.5, 0.1832], ["C", 0.1667, 0.8333, 0.1832], ["C", 0.0, 0.0, 0.1832], ["C", 0.1667, 0.3333, 0.1832], ["C", 0.3333, 0.6667, 0.1832], ["C", 0.3333, 0.1667, 0.1832], ["C", 0.5, 0.5, 0.1832], ["C", 0.6667, 0.8333, 0.1832], ["C", 0.5, 1.0, 0.1832], ["C", 0.6667, 0.3333, 0.1832], ["C", 0.8333, 0.6667, 0.1832], ["C", 0.8333, 0.1667, 0.1832], ["Si", 1.0, 0.5, 0.2256], ["Si", 0.1667, 0.8333, 0.2256], ["Si", 0.0, 0.0, 0.2256], ["Si", 0.1667, 0.3333, 0.2256], ["Si", 0.3333, 0.6667, 0.2256], ["Si", 0.3333, 0.1667, 0.2256], ["Si", 0.5, 0.5, 0.2256], ["Si", 0.6667, 0.8333, 0.2256], ["Si", 0.5, 1.0, 0.2256], ["Si", 0.6667, 0.3333, 0.2256], ["Si", 0.8333, 0.6667, 0.2256], ["Si", 0.8333, 0.1667, 0.2256], ["C", 0.1667, 0.6667, 0.2398], ["C", 0.3333, 0.0, 0.2398], ["C", 0.1667, 0.1667, 0.2398], ["C", 0.3333, 0.5, 0.2398], ["C", 0.5, 0.8333, 0.2398], ["C", 0.5, 0.3333, 0.2398], ["C", 0.6667, 0.6667, 0.2398], ["C", 0.8333, 0.0, 0.2398], ["C", 0.6667, 0.1667, 0.2398], ["C", 0.8333, 0.5, 0.2398], ["C", 0.0, 0.8333, 0.2398], ["C", 0.0, 0.3333, 0.2398], ["H", 0.1667, 0.6667, 0.2637], ["H", 0.3333, 0.0, 0.2637], ["H", 0.1667, 0.1667, 0.2637], ["H", 0.3333, 0.5, 0.2637], ["H", 0.5, 0.8333, 0.2637], ["H", 0.5, 0.3333, 0.2637], ["H", 0.6667, 0.6667, 0.2637], ["H", 0.8333, 0.0, 0.2637], ["H", 0.6667, 0.1667, 0.2637], ["H", 0.8333, 0.5, 0.2637], ["H", 0.0, 0.8333, 0.2637], ["H", 0.0, 0.3333, 0.2637], ["Al", 0.2663, 0.7169, 0.7748], ["O", 0.1217, 0.4615, 0.7005], ["Al", 0.8577, 0.532, 0.9483], ["N", 0.7573, 0.4518, 0.8172], ["Y", 0.7991, 0.9751, 0.6978], ["N", 0.7202, 0.0783, 0.744], ["Al", 0.7392, 0.6093, 0.8112], ["Al", 0.9013, 0.1033, 0.7593], ["N", 0.2366, 0.3734, 0.8049], ["O", 0.9974, 0.4444, 0.8225], ["O", 0.8098, 0.1372, 0.9624], ["N", 0.271, 0.2561, 0.703], ["O", 0.9918, 0.2888, 0.7676], ["O", 0.0099, 0.9966, 0.962], ["O", 0.4477, 0.4134, 0.7482], ["Al", 0.8848, 0.7112, 0.8732], ["N", 0.4253, 0.2282, 0.8027], ["O", 0.5062, 0.7204, 0.856], ["Al", 0.498, 0.1654, 0.6691], ["O", 0.7547, 0.5236, 0.8756], ["O", 0.9989, 0.2247, 0.848], ["Al", 0.029, 0.8121, 0.6814], ["N", 0.9867, 0.0693, 0.7279], ["O", 0.3262, 0.6654, 0.6504], ["O", 0.5019, 0.9825, 0.9629], ["N", 0.566, 0.8623, 0.9181], ["N", 0.3426, 0.9541, 0.8403], ["Al", 0.8219, 0.4675, 0.6724], ["Al", 0.1816, 0.4929, 0.8257], ["Al", 0.1024, 0.1929, 0.8207], ["O", 0.2828, 0.109, 0.7553], ["Al", 0.5628, 0.7155, 0.7744], ["O", 0.4038, 0.999, 0.9085], ["N", 0.6525, 0.3252, 0.6535], ["Al", 0.4765, 0.0379, 0.8718], ["Al", 0.6784, 0.2099, 0.7241], ["O", 0.0611, 0.2008, 0.906], ["N", 0.1603, 0.3358, 0.6522], ["Al", 0.6753, 0.6501, 0.6674], ["O", 0.5657, 0.5821, 0.7992], ["N", 0.3815, 0.9245, 0.7664], ["Y", 0.7924, 0.0653, 0.8303], ["O", 0.8276, 0.33, 0.7006], ["Al", 0.2972, 0.0146, 0.7872], ["Al", 0.3512, 0.1206, 0.9226], ["O", 0.8497, 0.1591, 0.6549], ["N", 0.949, 0.042, 0.7981], ["O", 0.367, 0.6883, 0.961], ["O", 0.6737, 0.8122, 0.6534], ["O", 0.8178, 0.6336, 0.6495], ["O", 0.9734, 0.4826, 0.964], ["N", 0.6373, 0.7713, 0.7358], ["O", 0.8539, 0.6852, 0.9643], ["O", 0.9604, 0.6326, 0.7009], ["Al", 0.6634, 0.9813, 0.9487], ["O", 0.8555, 0.8025, 0.6916], ["O", 0.5108, 0.524, 0.9641], ["O", 0.6647, 0.8256, 0.966], ["O", 0.5878, 0.9731, 0.8581], ["Al", 0.1642, 0.0884, 0.7245], ["N", 0.034, 0.6839, 0.8594], ["O", 0.3405, 0.1668, 0.6498], ["Al", 0.4147, 0.5484, 0.8737], ["Y", 0.7874, 0.6758, 0.732], ["Al", 0.451, 0.824, 0.832], ["Al", 0.3419, 0.9528, 0.7245], ["Al", 0.3815, 0.8378, 0.9297], ["O", 0.5027, 0.5198, 0.65], ["O", 0.4993, 0.5862, 0.9078], ["Al", 0.1961, 0.1921, 0.6658], ["Y", 0.2018, 0.3983, 0.7485], ["Al", 0.4189, 0.4091, 0.8123], ["O", 0.379, 0.6456, 0.7603], ["O", 0.4656, 0.4371, 0.8519], ["N", 0.4911, 0.1227, 0.7088], ["N", 0.1619, 0.8244, 0.6535], ["O", 0.9666, 0.4288, 0.8843], ["N", 0.0977, 0.5919, 0.7562], ["N", 0.4709, 0.3043, 0.91], ["O", 0.6557, 0.3191, 0.7539], ["O", 0.8404, 0.7213, 0.7801], ["O", 0.1645, 0.1066, 0.8494], ["Al", 0.4507, 0.7162, 0.7224], ["O", 0.2524, 0.7037, 0.9071], ["Al", 0.5176, 0.6812, 0.9408], ["Al", 0.1403, 0.1682, 0.942], ["O", 0.5813, 0.8652, 0.799], ["Al", 0.0601, 0.3308, 0.8809], ["Al", 0.3431, 0.1313, 0.842], ["O", 0.1611, 0.8449, 0.9608], ["Al", 0.9714, 0.334, 0.6732], ["N", 0.9746, 0.4768, 0.6513], ["Al", 0.2676, 0.5039, 0.673], ["Al", 0.1098, 0.615, 0.7158], ["Al", 0.0151, 0.0327, 0.886], ["Al", 0.3201, 0.8199, 0.667], ["O", 0.6381, 0.5225, 0.6985], ["O", 0.1246, 0.8832, 0.8028], ["N", 0.2698, 0.691, 0.8163], ["N", 0.3357, 0.1913, 0.9605], ["Al", 0.8968, 0.4894, 0.8489], ["O", 0.2275, 0.4723, 0.8652], ["O", 0.6755, 0.3857, 0.962], ["Al", 0.1744, 0.7877, 0.8325], ["N", 0.5367, 0.2188, 0.8574], ["Y", 0.8929, 0.4156, 0.7777], ["Al", 0.5851, 0.0093, 0.774], ["Al", 0.4492, 0.4193, 0.7081], ["Al", 0.0156, 0.8399, 0.9373], ["Al", 0.9513, 0.8728, 0.8035], ["O", 0.8223, 0.9705, 0.8722], ["O", 0.1604, 0.0386, 0.9151], ["Al", 0.6347, 0.8613, 0.8816], ["O", 0.4746, 0.9891, 0.6515], ["N", 0.3203, 0.7772, 0.7074], ["Al", 0.0786, 0.6206, 0.8952], ["O", 0.1547, 0.3138, 0.9629], ["O", 0.8437, 0.7616, 0.8359], ["O", 0.3979, 0.5555, 0.7019], ["O", 0.965, 0.6501, 0.9197], ["O", 0.0376, 0.022, 0.6535], ["Al", 0.609, 0.2652, 0.8188], ["Al", 0.4993, 0.3663, 0.947], ["Al", 0.5707, 0.3842, 0.877], ["O", 0.9271, 0.8467, 0.9008], ["O", 0.6652, 0.1477, 0.8033], ["O", 0.1606, 0.9268, 0.7114], ["Al", 0.4682, 0.2679, 0.7587]]}, "definitions": "The barrier for holes is the channel's valence edge less the insulator's, and that for electrons is the insulator's conduction edge less the channel's. By our own rule, the glass's valence edge passes over one filled level for every 20 anions, which in oxides usually puts it 0.2 to 0.7 eV under the highest, and with nitrogen can put it further. Its conduction edge passes over up to as many empty levels that are spread over fewer than ten atoms.", "run_times": ["r²SCAN and HSE06 on the channel's crystal (8 atoms): 8 s on 16 vCPUs (Intel Xeon).", "melt, quench and vibrations of the glass with PET-MAD, 6 runs (129 atoms): 2,874 to 3,002 s each on 4 vCPUs (AMD EPYC).", "r²SCAN relaxation of the glass in the DFT code, 6 runs (129 atoms): 122 to 283 s each on 16 vCPUs (AMD EPYC).", "levels of the glass in the DFT code, once with HSE06 and twice with dielectric-dependent PBE0, 6 runs (129 atoms): 175 to 355 s each on 16 vCPUs (AMD EPYC).", "melt and quench of the insulator on the channel with PET-MAD, 10 runs (296 atoms): 1,371 to 2,612 s each on 16 vCPUs (AMD EPYC).", "r²SCAN relaxation of the stack in the DFT code, 10 runs (392 atoms): 145 to 282 s each on 16 vCPUs (AMD EPYC)."]}